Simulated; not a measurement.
{"formula": "CaY2Sc", "space_group": "R3m", "property": "relaxed structure and formation energy", "method": {"name": "r²SCAN", "program": "dft", "known_error": "On alloys and other crystals with few anions or none in our tests, it missed measured formation enthalpies by 0.05 eV per atom and volumes by 1.5% on average. Its competing phases and elements may have used any of our builds. Put on one zero, their energies agreed within 0.13 meV per atom in nine of ten, but about one magnetic run in fifty ended in another state."}, "notes": ["A learned potential took the relaxation's first steps, and DFT finished it. No distortion of lower symmetry was looked for, except any that an order of spins or orbitals brings, so the crystal may be unstable against one.", "The hull is built from a list of measured and predicted phases of these elements, in the same method. Most of those were relaxed by a learned potential and then loosely by DFT, which in a few left the potential's cell as it was.", "In our tests the cohesive energies of 22 transition metals missed by 0.4 eV per atom on average, and a compound carries its elements' errors in proportion.", "The states at the Fermi level are averaged over about 0.1 eV.", "A label such as Y1 counts that element's sites, in the structure's order.", "Our list of phases has no other structure of this formula, so none was compared.", "r²SCAN can give a metal moments that are too large, or that the real one lacks, and can choose the wrong order."], "caution": "Some of these results are doubtful; see the notes after them.", "values": {"formation_energy_eV_per_atom": 0.109, "energy_above_hull_meV_per_atom": 109, "cohesive_energy_eV_per_atom": 3.48, "band_gap_eV": 0.0, "states_at_fermi_level_per_eV_per_atom": 0.83, "unenhanced_sommerfeld_coefficient_mJ_per_K2_per_mol_of_atoms": 1.96, "density_g_per_cm3": 3.31, "volume_Å3_per_atom": 33.0, "magnetic_order": "ferrimagnetic", "kind_of_order_is_decided_in_this_method": false, "net_moment_μB_per_formula_unit": 0.19, "dimensions_of_bonding": 3, "is_polar": true, "nearest_neighbours_Å": {"Y–Sc": 3.41, "Ca–Ca": 3.58}, "neighbours": {"Ca": "6 Ca at 3.58 Å and 6 Y (3 at 3.79 and 3 at 3.88 Å) [anticuboctahedron]", "Y1": "3 Sc at 3.41 Å, 6 Y at 3.58 Å and 3 Ca at 3.79 Å [anticuboctahedron]", "Y2": "3 Sc at 3.42 Å, 6 Y at 3.58 Å and 3 Ca at 3.88 Å [cuboctahedron]", "Sc": "6 Y (3 at 3.41 and 3 at 3.42 Å) and 6 Sc at 3.58 Å [cuboctahedron]"}, "lowest_mixture_of_other_formulas": [{"formula": "Y", "share_of_atoms": 0.5}, {"formula": "Ca", "share_of_atoms": 0.25}, {"formula": "Sc", "share_of_atoms": 0.25}], "energy_above_that_mixture_meV_per_atom": 109}, "structure": {"cell": {"a": 3.579, "c": 35.693}, "sites": [["Ca", "3a", 0, 0, 0], ["Y", "3a", 0, 0, 0.2442], ["Y", "3a", 0, 0, 0.4255], ["Sc", "3a", 0, 0, 0.835]], "relaxed_in": "r²SCAN", "before_relaxation": {"source": "a calculated one from the Alexandria database", "space_group": "R3m", "cell": {"a": 3.553, "c": 35.259}, "sites": [["Ca", "3a", 0, 0, 0], ["Y", "3a", 0, 0, 0.2426], ["Y", "3a", 0, 0, 0.425], ["Sc", "3a", 0, 0, 0.834]]}}, "notes_on_the_results": {"notes": ["Another order lies about as low in the rougher runs, and the net moment is small, so the kind of order isn't decided.", "The formation energy is relative to fcc Ca, hcp Y (ferromagnetic in r²SCAN, unlike the real metal; the moments lower that metal by about 40 meV per Y atom) and hcp Sc (ferromagnetic in r²SCAN, unlike the real metal; the moments lower that metal by about 40 meV per Sc atom)."]}, "run_times": {"relaxation_and_ground_state": ["The learned potential PET-MAD, first guess at the structure, which DFT may not use (4 atoms): 12 s on 4 vCPUs (Intel Xeon).", "r²SCAN single point, 7 runs: from 16 s (4 atoms, 100 k-points, spin-polarised) to 3.1 min (8 atoms, 256 k-points, spin-polarised, light settings) on 4 vCPUs (Intel Xeon), summing to 8.9 min.", "r²SCAN single point, 7 runs (spin-polarised): from 83 s (8 atoms, 1,024 k-points) to 6.3 min (16 atoms, 128 k-points, light settings) on 16 vCPUs (Intel Xeon), summing to 20 min.", "r²SCAN relaxation, 5 runs (spin-polarised): from 29 s (4 atoms, 432 k-points, 5 steps) to 1.7 min (4 atoms, 2,000 k-points, 4 steps) on 16 vCPUs (Intel Xeon), summing to 5.0 min.", "r²SCAN single point with band energies (4 atoms, 2,048 k-points, bands at 184 k-points, spin-polarised): 69 s on 16 vCPUs (Intel Xeon).", "Together these used 7.6 vCPU-hours."]}}